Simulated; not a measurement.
{"formula": "EuS", "space_group": "Fm-3m", "property": "an insulator's band gap by Slater's half-occupation idea, a semilocal stand-in for GW", "method": {"name": "the DFT-1/2 method, starting from the crystal as relaxed in r²SCAN+rVV10", "program": "VASP 6.6.1; Quantum ESPRESSO 7.5 for the free atoms' tabulated potentials", "run_in": "PBEsol-1/2", "in_general": "Ferreira, Marques and Teles's method (2008) adds to PBEsol the change in an atom's potential on losing half an electron, cut off to give the widest gap. It is self-consistent, without spin–orbit coupling. Against Tran and Blaha's measured gaps (2017), ours average 0.3 eV too wide for 32 semiconductors (at worst 1.0), and too narrow for five wide-gap oxides (0.5), seven wide-gap halides (1.0), and copper(I) oxide and halides (0.9). Quantum ESPRESSO's atomic code gives that change in the potential, and VASP the levels. Our own scripts trim the change, add it to the PAW data, choose the shells and radii, and find the band edges.", "caveats": ["The method is poor for magnets. In our tests the gaps of Fe₂O₃, MnO and NiO lay 0.6, 1.6 and 3.3 eV under the measured ones, Cr₂O₃'s wasn't widened, and CoO's and EuO's stayed closed. Both spins have the same correction here, but Doumont, Tran and Blaha (2019) did little better on the first five with one that depends on the spin. It can also err the other way: ferromagnetic GdN got a least direct gap of 1.9 eV, for a measured optical gap of 0.9 (Trodahl et al., 2007).", "The ground state's runs didn't search the filling of the open d or f shell, so a state of lower energy, perhaps with a gap, may have been missed.", "Its base functional and its rule for d shells were kept here partly because the alternatives overshot measured gaps further, and this crystal may have been among those compared."]}, "notes": ["The method is poor for magnets. In our tests the gaps of Fe₂O₃, MnO and NiO lay 0.6, 1.6 and 3.3 eV under the measured ones, Cr₂O₃'s wasn't widened, and CoO's and EuO's stayed closed. Both spins have the same correction here, but Doumont, Tran and Blaha (2019) did little better on the first five with one that depends on the spin. It can also err the other way: ferromagnetic GdN got a least direct gap of 1.9 eV, for a measured optical gap of 0.9 (Trodahl et al., 2007)."], "caution": "Some of these results are doubtful; see the notes after them.", "structure": {"cell": {"a": 5.835}, "sites": [["Eu", "4a", 0, 0, 0], ["S", "4b", 0.5, 0.5, 0.5]], "relaxed_in": "r²SCAN+rVV10", "starting_structure": "a measured one from the Crystallography Open Database"}, "values": {"band_gap_in_PBEsol-1/2_in_eV": 0, "excess_of_the_least_direct_gap_over_the_band_gap_in_PBEsol-1/2_in_eV": null}, "notes_on_the_results": {"notes": ["Band gap in PBEsol-1/2, by VASP, on the structure and in the magnetic order that r²SCAN+rVV10 gave: none, as the valence and conduction bands overlap, by at least 0.19 eV.", "In plain PBEsol, the valence top's projection on the atoms' orbitals is 91% Eu f. Half an electron was taken from Eu 4f.", "The radius was scanned on a coarser k-mesh, where plain PBEsol gives no gap, and its bands overlap by at least 0.52 eV. With Eu 4f's potential cut off at any of 10 radii from 0.43 to 2.81 Å, there is no gap.", "With the correction, the projection is 90% Eu f and 10% S p at the valence top, and 96% Eu f at the conduction bottom. Both edges have much Eu f in them. The correction lowers all of a shell's orbitals alike, so the method is unreliable for such a gap.", "Band gap in r²SCAN+rVV10 itself, by our DFT code in the ground state: none, as the valence and conduction bands overlap, by at least 0.23 eV.", "Moments within atomic spheres in PBEsol-1/2: Eu 6.79 μB (r²SCAN+rVV10 has 6.77)."], "on_the_method": {"caveats": ["With the correction, the projection is 90% Eu f and 10% S p at the valence top, and 96% Eu f at the conduction bottom. Both edges have much Eu f in them. The correction lowers all of a shell's orbitals alike, so the method is unreliable for such a gap."]}}, "run_times": {"this_calculation": ["VASP, PBEsol-1/2 ground state and band-edge search, with the coarser runs that choose the correction (2 atoms, 432 k-points, spin-polarised): 5.0 min on 16 vCPUs (Intel Xeon)."]}}